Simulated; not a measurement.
{"formula": "Ag4CuF7", "space_group": "P-1", "property": "electric field gradients and quadrupole couplings", "method": {"name": "r²SCAN+U (U = 3 eV on Cu)", "program": "dft", "known_error": "In our tests on 74 crystals, none a known magnet or with a U, 83 quadrupole couplings lay typically 10% from the measured ones, but small ones can be far off, and in four salts with nearly degenerate d orbitals Fe's Mössbauer splittings were mostly 1.6 to 3 times too large."}, "notes": ["The gradients are for atoms at rest. Vzz is the tensor's principal value of largest size. A coupling is the size of eQVzz/h, for the isotope's tabulated quadrupole moment Q (Stone, IAEA, INDC(NDS)-0833, 2021). A site's number counts its element's sites in the structure's order.", "The gradients are those of the magnetic state, whose order, uneven filling of the orbitals or slight distortion can give a site a gradient or an asymmetry that the structure's symmetry forbids. Where it makes a site's atoms differ, the largest is given. An NQR line leaves out the hyperfine field of that order, which would split it.", "The remaining notes are on the crystal's structure and ground state.", "r²SCAN+U can choose the wrong magnetic order, or give one to a crystal that really has none.", "Where Cu is beyond divalent, the gap and the moments can be false: r²SCAN with a U gave both to LaCuO₃, whose films are paramagnetic metals (Wang et al., arXiv:2504.07369, 2025).", "With a U, an order of the d orbitals can distort a crystal far more than it really does."], "caution": "Some of these results are doubtful; see the notes after them.", "values": {"sites": {"Ag1": {"Vzz_1e21_V_per_m2": 8.46, "asymmetry": 0.38}, "Ag2": {"Vzz_1e21_V_per_m2": -6.18, "asymmetry": 0.67}, "Ag3": {"Vzz_1e21_V_per_m2": -7.6, "asymmetry": 0.95}, "Ag4": {"Vzz_1e21_V_per_m2": 4.25, "asymmetry": 0.54}, "Cu1": {"Vzz_1e21_V_per_m2": -20.8, "asymmetry": 0.99, "isotope": "63Cu", "quadrupole_coupling_size_MHz": 111, "highest_NQR_line_MHz": 63.8}, "Cu2": {"Vzz_1e21_V_per_m2": -19.2, "asymmetry": 0.3, "Vzz_axis": "at 89° to its shortest bond (to F)", "isotope": "63Cu", "quadrupole_coupling_size_MHz": 102, "highest_NQR_line_MHz": 51.8}, "F1": {"Vzz_1e21_V_per_m2": 8.46, "asymmetry": 0.51}, "F2": {"Vzz_1e21_V_per_m2": 8.92, "asymmetry": 0.09}, "F3": {"Vzz_1e21_V_per_m2": 8.48, "asymmetry": 0.49}, "F4": {"Vzz_1e21_V_per_m2": 7.67, "asymmetry": 0.16}, "F5": {"Vzz_1e21_V_per_m2": 8.02, "asymmetry": 0.63}, "F6": {"Vzz_1e21_V_per_m2": 7.42, "asymmetry": 0.4}, "F7": {"Vzz_1e21_V_per_m2": 8.32, "asymmetry": 0.33}}}, "structure": {"cell": {"a": 6.687, "b": 6.792, "c": 8.63, "alpha": 67.7, "beta": 79.32, "gamma": 66}, "sites": [["Ag", "2i", 0.0021, 0.5427, 0.8265], ["Ag", "2i", 0.2298, 0.9338, 0.6081], ["Ag", "2i", 0.2779, 0.5243, 0.4192], ["Ag", "2i", 0.443, 0.8781, 0.1699], ["Cu", "1a", 0, 0, 0], ["Cu", "1e", 0.5, 0.5, 0], ["F", "2i", 0.0465, 0.2831, 0.4728], ["F", "2i", 0.0488, 0.0566, 0.2255], ["F", "2i", 0.1866, 0.1477, 0.8631], ["F", "2i", 0.2431, 0.7018, 0.0831], ["F", "2i", 0.3694, 0.2811, 0.083], ["F", "2i", 0.3755, 0.5713, 0.7357], ["F", "2i", 0.4911, 0.8522, 0.4346]], "relaxed_in": "r²SCAN+U (U = 3 eV on Cu)", "starting_structure": "a calculated one from the Alexandria database"}, "ground_state": {"method": "r²SCAN+U", "program": "dft", "energy_above_hull_meV_per_atom": 22, "magnetic_order": "ferrimagnetic", "kind_of_order_is_decided_in_this_method": false}, "notes_on_the_results": {"notes": ["By Löwdin's projections, Cu1's d orbitals hold 9.17 electrons, and dxy + dx²−y² − (dxz + dyz)/2 − dz² is −0.67, with z along the axis of Vzz; Cu2's d orbitals hold 9.18 electrons, and dxy + dx²−y² − (dxz + dyz)/2 − dz² is −0.73, with z along the axis of Vzz. These counts move charge from anions to cations, so they compare only between sites with like neighbours, and to about 0.03 electron. A positive imbalance makes Vzz more positive, but uneven p orbitals, which aren't counted, often outweigh it.", "Where the asymmetry is near 1, Vzz's sign and axis say little.", "The remaining notes are on the crystal's structure and ground state.", "The crystal's relaxation began in space group C2/m with 12 atoms in the primitive cell, and didn't keep that symmetry.", "The magnetic order is undecided, since the orders that were compared may have ended in different structures or states. Its opposed Ag and Cu moments are equal, as in an antiferromagnet, and it counts as ferrimagnetic only because no symmetry relates their sites.", "The electrons with a U may settle in several states, and this is the lowest that a search found in this cell.", "The crystal has moments on Ag, which has no U, and in our tests on such compounds the gap in r²SCAN+U was typically a third of HSE06's.", "Its opposed moments are nearly equal and cancel, but no symmetry relates their sites, so its two spins' bands differ."]}, "run_times": {"this_property": ["r²SCAN+U single point with electric field gradients (24 atoms, 378 k-points, spin-polarised): 19 min on 16 vCPUs (Intel Xeon).", "r²SCAN+U single point (24 atoms, 378 k-points, spin-polarised): 21 min on 16 vCPUs (Intel Xeon).", "Together these used 11 vCPU-hours."]}}